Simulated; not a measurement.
{"formula": "Cs3NpSn2Te6", "space_group": "C2/m", "property": "magnetic ground state among collinear orders", "method": {"name": "r²SCAN+rVV10", "program": "dft", "known_error": "On compounds of Ce, Yb and the actinides in our tests, it told rightly whether a magnet has a net moment or is an antiferromagnet in 29 of 41, and gave moments to 30 of 43 that have no magnetic order."}, "notes": ["The moments are spins alone, and a site's is that within a sphere whose radius is about 0.4 of its atom's shortest bond.", "A label such as Te1 counts that element's sites, in the structure's order.", "The values with spin–orbit coupling rest on a further run, with no atom moved and the spins started along c. All the others leave it out. A small change in an actinide's spin doesn't show that the coupling matters little.", "A partly filled 5f shell has several states in r²SCAN, and a calculation can end in one that is up to 0.1 eV per atom above the lowest, with another gap and another ranking of the magnetic orders. In our tests, r²SCAN's volumes for metals with moments on uranium, plutonium or americium ran from 6% too small to 15% too large.", "The moments on neptunium are the spins alone, without the orbital moment, which opposes the spin and is usually as large or larger. The real moments on neptunium, and their order, may be quite different, and in many such metals they vanish.", "DFT can miss strong correlation in the 5f bands of neptunium, so the real states at the Fermi level may be quite different.", "r²SCAN+rVV10 can give a metal moments that are too large, or that the real one lacks, and can choose the wrong order."], "caution": "Some of these results are doubtful; see the notes after them.", "values": {"magnetic_order": "antiferromagnetic", "kind_of_order_is_decided_in_this_method": false, "net_moment_μB_per_formula_unit": 0.0, "site_moments_μB": {"Np": [3.29, -3.29], "Te1": [0.06, -0.06], "Te2": [0.06, -0.06]}, "with_spin_orbit": {"sizes_of_spin_moments_μB": {"Np": 3.11}}, "without_it_on_the_same_k_points": {"sizes_of_spin_moments_μB": {"Np": 3.31}}, "list_of_orders": [{"order": "the ground state's order (spins opposed in none of the Np–Np pairs at 7.87 Å and all at 9.23 Å)", "energy_meV_per_magnetic_atom": -191}, {"order": "spins opposed in all of the Np–Np pairs at 7.87 Å and all at 9.23 Å", "energy_meV_per_magnetic_atom": -10.1}, {"order": "spins opposed in all of the Np–Np pairs at 7.87 Å and none at 9.23 Å", "energy_meV_per_magnetic_atom": -10.0}, {"order": "spins opposed in half of the Np–Np pairs at 7.87 Å and all at 9.23 Å", "energy_meV_per_magnetic_atom": -9.6}, {"order": "parallel spins", "energy_meV_per_magnetic_atom": 0}]}, "structure": {"cell": {"a": 7.919, "b": 13.708, "c": 9.162, "beta": 106.67}, "sites": [["Cs", "2a", 0, 0, 0], ["Cs", "4g", 0, 0.3284, 0], ["Np", "2d", 0, 0.5, 0.5], ["Sn", "4h", 0, 0.166, 0.5], ["Te", "4i", 0.2385, 0, 0.6898], ["Te", "8j", 0.2249, 0.3374, 0.6875]], "relaxed_in": "r²SCAN+rVV10", "starting_structure": "a calculated one from the Alexandria database"}, "ground_state": {"method": "r²SCAN+rVV10", "program": "dft", "energy_above_hull_meV_per_atom": 63}, "notes_on_the_results": {"notes": ["By their coarse meshes of k-points, the list's energies can be several meV off.", "The magnetic order is undecided, since the lowest states are too close to rank with confidence. One of them has a net moment of 2.8 μB per formula unit, and the values are for another. Spins are parallel out to 7.92 Å, and opposed in all of the Np–Np pairs at 9.16 Å and in all at 10.25 Å. The spins form alternating (001) layers, 8.8 Å apart. With its spins parallel, the net moment is 2.85 μB per formula unit, which counts the spin outside the spheres too.", "This is the lowest state found from six collinear starts. The list's distances and energies, per Np, are from rougher runs with fewer k-points, on the structure relaxed from parallel spins. With the two compared states relaxed and with the full k-points, this state lies 0.6 meV per Np below parallel spins. The list leaves out further states, from −7.2 up.", "The list's differences are far larger than the final runs', so its states probably have other fillings of the orbitals, and those differences aren't couplings of the spins."]}}